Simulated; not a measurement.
{"formula": "C16H17IN2O3", "space_group": "P-1", "property": "refractive index and optical absorption", "method": {"name": "r²SCAN+rVV10 by independent particles, moved to HSE06's gap, without excitons, local fields, phonons or spin–orbit coupling", "program": "dft", "known_error": "In our tests on three crystals of molecules or rare-gas atoms the refractive index was 6 to 9% too high, partly because their relaxed cells are denser than the measured ones."}, "notes": ["Local fields, which are strong in a molecule or a molecular ion, would lower the index most along its bonds, and can halve the birefringence, though they hardly changed a carbonate's. If p, d or f levels of I form a band edge, spin–orbit coupling mixes them, which can brighten a weak or forbidden transition, though not one that parity forbids, and can shrink the spread between polarisations.", "The onsets rest on HSE06's gap, which is too narrow in such crystals, and leave out excitons, which lower a real edge and so take back much of that error, or reverse it. In our two tests, that gap lay 0.3 and 0.4 eV above the measured edge of absorption.", "Coordinates of k are in the reciprocal axes of the conventional cell.", "The remaining notes are on the crystal's structure and ground state.", "In a crystal of molecules, the gap in r²SCAN+rVV10 was typically 35 to 45% narrower than by G₀W₀ in our tests."], "structure": {"cell": {"a": 7.116, "b": 10.351, "c": 11.621, "alpha": 69.75, "beta": 83.63, "gamma": 74.35}, "sites": [["C", "2i", 0.03, 0.0943, 0.1354], ["C", "2i", 0.096, 0.9361, 0.1647], ["C", "2i", 0.1348, 0.6038, 0.8637], ["C", "2i", 0.146, 0.7283, 0.7671], ["C", "2i", 0.1965, 0.4752, 0.8423], ["C", "2i", 0.2131, 0.5693, 0.2433], ["C", "2i", 0.2366, 0.3094, 0.3548], ["C", "2i", 0.2489, 0.056, 0.4706], ["C", "2i", 0.2688, 0.4736, 0.7264], ["C", "2i", 0.2773, 0.4162, 0.2511], ["C", "2i", 0.2838, 0.6006, 0.6373], ["C", "2i", 0.2973, 0.1676, 0.3602], ["C", "2i", 0.3782, 0.3778, 0.1528], ["C", "2i", 0.3997, 0.1319, 0.2617], ["C", "2i", 0.4406, 0.2367, 0.1563], ["C", "2i", 0.4534, 0.8035, 0.95], ["H", "2i", 0.0161, 0.9042, 0.1082], ["H", "2i", 0.0744, 0.8775, 0.2611], ["H", "2i", 0.0762, 0.6101, 0.9518], ["H", "2i", 0.1036, 0.9434, 0.6942], ["H", "2i", 0.1392, 0.5813, 0.3278], ["H", "2i", 0.1128, 0.6324, 0.1678], ["H", "2i", 0.1567, 0.3347, 0.4323], ["H", "2i", 0.1853, 0.3777, 0.9149], ["H", "2i", 0.2503, 0.9091, 0.1394], ["H", "2i", 0.2718, 0.8545, 0.5434], ["H", "2i", 0.3374, 0.6168, 0.2266], ["H", "2i", 0.3449, 0.6049, 0.5465], ["H", "2i", 0.3592, 0.9111, 0.9191], ["H", "2i", 0.4089, 0.461, 0.0713], ["H", "2i", 0.3633, 0.7309, 0.001], ["H", "2i", 0.4459, 0.0214, 0.267], ["H", "2i", 0.4433, 0.1976, -0.0137], ["O", "2i", 0.0697, 0.1779, 0.0373], ["O", "2i", 0.1554, 0.0825, 0.5588], ["O", "2i", 0.3139, 0.9261, 0.4654], ["N", "2i", 0.0792, 0.8642, 0.7729], ["N", "2i", 0.2238, 0.7243, 0.6576], ["I", "2i", 0.3493, 0.2867, 0.6817]], "relaxed_in": "r²SCAN+rVV10", "starting_structure": "a measured one from the Crystallography Open Database"}, "values": {"refractive_index_at_long_wavelengths": 1.78, "electronic_permittivity": 3.18, "refractive_index_at_589_nm": 1.83, "refractive_index_at_589_nm_by_polarisation": {"at 22° from a": 1.54, "at 49° from c": 1.9, "at 30° from b": 2.02}, "birefringence_at_long_wavelengths": 0.418, "birefringence_at_589_nm": 0.479, "abbe_number": 20, "onset_of_direct_absorption_at_1_per_μm_eV": 4.19, "onset_above_band_gap_eV": 0.0, "onset_of_direct_absorption_at_10_per_μm_eV": 4.27, "direct_absorption_at_589_nm_per_μm": 0, "efficiency_of_an_ideal_solar_cell_0.5_μm_thick_by_direct_absorption_percent": 0.0}, "ground_state": {"method": "r²SCAN+rVV10", "program": "dft", "energy_above_hull_meV_per_atom": 180, "magnetic_order": "none"}, "notes_on_the_results": {"notes": ["Every transition is moved up by 0.78 eV, which makes the least direct gap 4.19 eV, as in HSE06. That is also its band gap.", "The transition across r²SCAN+rVV10's least direct gap, at the zone-boundary point k = (0.5, 0.5, 0.5), is weak: its Kane energy 2|p|²/m is 0.62 eV, as a mean over polarisations. The first transition at that point whose mean Kane energy is 1 eV or more lies 0.56 eV higher. But absorption is strong just above that gap, so the transition across the least direct gap doesn't describe the edge.", "Some polarisation reaches 1 per μm at 4.19 eV, and at 4.43 eV all of them do, a spread of 0.24 eV. The first polarisation lies at 34° from b and the last at 37° from a, 89° apart.", "Up to 11 eV, the mean ε₂, smoothed by 0.1 eV, has 5 peaks, of which the lowest in energy and the most prominent are 4.5 at 4.9 eV, 3.6 at 6.3 eV, 2.6 at 6.7 eV and 2.6 at 8.6 eV.", "The remaining notes are on the crystal's structure and ground state.", "Its volume ends 6% smaller than in the measured structure from which it began. The calculation leaves out thermal and zero-point expansion."]}, "run_times": {"this_property": ["HSE06 single point with band energies (78 atoms, 12 k-points, bands at 7 k-points): 52 s on 32 vCPUs (Intel Xeon).", "r²SCAN+rVV10 single point with independent-particle optics (78 atoms, 24 k-points, 313 bands, k·p interpolation between the k-points): 2.6 min on 16 vCPUs (Intel Xeon).", "r²SCAN+rVV10 single point with independent-particle optics (78 atoms, 24 k-points, 1 k-point for the optics, 109 empty bands): 38 s on 16 vCPUs (AMD EPYC).", "Together these used 80 vCPU-minutes."]}}